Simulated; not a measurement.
{"formula": "Y8CTe4S3", "space_group": "R-3m", "property": "orbital make-up of the electronic states", "method": {"name": "r²SCAN, with Löwdin's projections of the states", "program": "our DFT code", "known_error": "In our tests on 61 crystals, our DFT code and VASP agreed within 0.05 eV on a centre and 1 point on a share nine times in ten, but another choice of orbitals often changes a share by 10 to 60% of itself, and typically moves a centre by 0.1 eV, or by 0.3 for an early metal's d and 0.7 for a metal's p."}, "notes": ["Our DFT code projects the states on free atoms' orbitals, made orthogonal by Löwdin's method, and our own script averages over energy, so counts and shares are approximate.", "A shell's centre is the mean energy of the middle 80% of its filled states, over all its element's atoms, and its marks are the means around their 10% and 90% points. Its count includes its share of the bonds, so a formally empty shell has one too.", "Energies are from the Fermi level, and states are counted down to −17 eV. A shell may have gaps between its marks, so its centre is a mean and needn't be a level. Weight in a distant band can pull a mark far out, and the centre too.", "Densities of states are of both spins, and are converged to about 5%, except beside narrow peaks and in dips. Those at the Fermi level are averaged over about 0.1 eV, so beside a steep edge they take in its tail.", "The rest of the states lies in shells that aren't named, such as most elements' outer s, or in no orbital, as between the atoms. Most metals' empty p shells aren't projected on, so their neighbours' counts and shares take in part of that weight.", "The d shell of Y is wide enough to take in part of the neighbours' states, so its weight in the filled states and at the Fermi level can be too high.", "These states are calculated without spin–orbit coupling, which would split Te 5p."], "values": {"filled_shells": {"Y 4d": {"electrons_per_atom": 2.1, "centre_eV": null, "lower_mark_eV": null, "upper_mark_eV": -0.4}, "C 2p": {"electrons_per_atom": 3.4, "centre_eV": -2.61, "lower_mark_eV": -3.1, "upper_mark_eV": -2.2}, "Te 5s": {"electrons_per_atom": 1.6, "centre_eV": -12.33, "lower_mark_eV": -12.8, "upper_mark_eV": -11.4}, "Te 5p": {"electrons_per_atom": 4.6, "centre_eV": -3.9, "lower_mark_eV": -5.4, "upper_mark_eV": -2.4}, "S 3p": {"electrons_per_atom": 4.6, "centre_eV": -5.49, "lower_mark_eV": -6.2, "upper_mark_eV": -4.3}}, "states_at_the_fermi_level_per_eV_per_atom": 0.34, "mean_states_per_eV_per_atom_in_ranges_from_the_fermi_level": {"−1.5 to 0 eV": 0.25, "−0.3 to 0 eV": 0.32, "0 to 0.3 eV": 0.3, "0 to 1.5 eV": 0.52}, "shares_at_the_fermi_level_percent": {"Y 4d": 84, "Te 5p": 5, "S 3p": 3, "C 2p": 1, "the rest": 6}, "states_at_the_fermi_level_per_eV_per_atom_of_its_element": {"Y 4d": 0.57, "C 2p": 0.065, "Te 5s": 0.004, "Te 5p": 0.074, "S 3p": 0.046}}, "structure": {"cell": {"a": 8.063, "c": 20.868}, "sites": [["Y", "6c", 0, 0, 0.2646], ["Y", "18h", 0.1533, 0.8467, 0.0657], ["C", "3a", 0, 0, 0], ["Te", "3b", 0, 0, 0.5], ["Te", "9d", 0.5, 0, 0.5], ["S", "9e", 0.5, 0, 0]], "relaxed_in": "r²SCAN", "starting_structure": "a calculated one from the Alexandria database"}, "ground_state": {"method": "r²SCAN", "program": "our DFT code", "energy_above_hull_meV_per_atom": 20, "magnetic_order": "none"}, "notes_on_the_results": {"notes": ["Part of Y 4d lies far down, among the s bands, which pull its lower mark down to −9.8 eV, and can pull its centre too, which comes out at −3.46 eV, so neither is given as a value.", "Within 1.5 eV of the Fermi level the density of states, per eV and atom and averaged over about 0.1 eV, is highest (0.84) at +1.40 eV. Within 1.5 eV of the Fermi level it is lowest (0.045) at the lower end of that range."]}, "run_times": {"this_property": ["Our DFT code, r²SCAN single point with density of states (16 atoms, 6×6×6 k-mesh, 10×10×10 k-mesh for the density of states): 75 s on 16 vCPUs (Intel Xeon)."]}}